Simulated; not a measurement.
{"material": "monolayer MoSe₂ on Pt(100)", "family": "contacts to monolayer semiconductors", "design": {"channel": "MoSe2", "contact": "Pt", "face": "(100)"}, "system": "monolayer MoSe₂ on Pt(100)", "channel": "MoSe₂", "contact": "Pt", "contact_structure": "fcc", "contact_face": "(100)", "method": "One unstrained sheet on a slab of the contact, relaxed in r²SCAN+rVV10 by our DFT code, with 0.1 eV of Gaussian smearing, from a structure that the learned potential PET-MAD had chosen and relaxed. The free sheet's HSE06 band edges, with spin–orbit shifts from r²SCAN in VASP, are placed by the electrostatic potential at the sheet's innermost atoms. The values are the cells' weighted mean.", "check_against_measurements": {"summary": "Against published spectra of 18 monolayers on clean conductors (such as those of Bruix et al.), hole barriers were 0.20 eV off (root mean square, and 0.64 at worst), and the change from one channel to another 0.13 eV off, while three monolayer transistors' electron barriers (Xing et al. and Liu et al.) were 0.16 to 0.63 eV under the calculated ones. The change from one contact to another is much less sure: in those spectra it was 0.23 eV off, no better than predicting no change (0.20), and in devices, mostly of thicker flakes that were calculated as one sheet, it was 0.34 eV off against 0.42, a gain that rests on one laboratory's series, with only 5 of 14 large calculated changes measured at half their size or more. One more measured contact gave no result, as its relaxation didn't settle. A later comparison, with one spectrum each of MoSSe, WSSe, PtTe₂, phosphorene, arsenene and PbI₂ (such as that of Sakano et al.), was worse: their hole barriers were 0.38 eV off (0.73 for phosphorene), and a change of channel 0.41 eV, against 0.73 for predicting none. Beyond those, only the dichalcogenides of Mo and W, PtSe₂, InSe and GaSe were compared. The other properties, the metallic compounds and most of the other contacts weren't.", "properties": {"electron barrier": {"bar": "missed, with an error of 0.23 eV in a change of contact in spectra, against 0.20 for predicting no change, though it met the bar in devices and, over all the spectra, for a change of channel", "least_change_taken_as_resolved": "0.45 eV"}, "hole barrier": {"bar": "missed, with an error of 0.23 eV in a change of contact in spectra, against 0.20 for predicting no change, though it met the bar in devices and, over all the spectra, for a change of channel", "least_change_taken_as_resolved": "0.45 eV"}}, "failed": {"a barrier's change between two contacts, against spectra": "an error in a change of 0.23 eV, against a bar of 0.40 and 0.20 for predicting no change, though it beat that against devices"}}, "limits": "This is an ideal, clean and static contact to an undoped sheet, unlike a metal that is evaporated straight onto one. The free sheet's edges are moved rigidly, which leaves out the contact's screening of the gap and the mixing of their states. Barriers read from transistors can be far lower. Only pure Fe, Co and Ni have spin, and no charge density wave is looked for. The sheet can shift one thin slab's work function by up to about 0.3 eV.", "caution": "Some of these results are doubtful; see the notes after them.", "definitions": "The electron barrier is the sheet's conduction edge less the Fermi level, and the hole barrier the Fermi level less its valence edge. The spacing is between the two facing planes of atoms. The work of separation parts the two without letting either relax.", "free_sheet": {"structure": "2H", "lattice_A": [3.304, 3.304], "ionisation_energy_eV": 5.622, "electron_affinity_eV": 3.817}, "values": {"electron_barrier_eV": 0.981, "hole_barrier_eV": 0.824, "work_function_of_slab_underside_eV": 5.787, "vacuum_level_change_on_adding_sheet_eV": -1.052, "rigid_work_of_separation_J_per_m2": 1.47, "spacing_between_outer_planes_A": 2.384}, "cells": [{"contact_thickness": "5 planes", "contact_strains": [0.0309, -0.008], "area_A2": 47.26, "weight": 0.5, "values": {"electron_barrier_eV": 0.98, "hole_barrier_eV": 0.825, "work_function_of_slab_underside_eV": 5.781, "vacuum_level_change_on_adding_sheet_eV": -1.043, "rigid_work_of_separation_J_per_m2": 1.447, "spacing_between_outer_planes_A": 2.39}, "largest_force_eV_per_A": 0.036, "structure_from_learned_potential": {"cell_A": [[0.0, 5.722, 0.0], [-8.259, -2.861, 0.0], [0.0, 0.0, 27.446]], "symbols": ["Mo", "Se", "Se", "Mo", "Se", "Se", "Mo", "Se", "Se", "Mo", "Se", "Se", "Mo", "Se", "Se", "Pt", "Pt", "Pt", "Pt", "Pt", "Pt", "Pt", "Pt", "Pt", "Pt", "Pt", "Pt", "Pt", "Pt", "Pt", "Pt", "Pt", "Pt", "Pt", "Pt", "Pt", "Pt", "Pt", "Pt", "Pt", "Pt", "Pt", "Pt", "Pt", "Pt"], "positions_A": [[-6.886, 3.894, 18.782], [-6.886, 5.791, 20.445], [-6.885, 5.756, 17.066], [-3.586, 3.879, 18.789], [-3.583, 5.788, 20.446], [-3.557, 5.769, 17.127], [-5.239, 6.725, 18.78], [-5.24, 8.64, 20.441], [-5.246, 8.638, 17.162], [-0.274, 3.864, 18.78], [-0.273, 5.778, 20.44], [-0.266, 5.777, 17.162], [-1.928, 6.74, 18.788], [-1.93, 8.648, 20.445], [-1.957, 8.63, 17.128], [-0.015, -0.008, 14.758], [-2.78, -0.007, 14.747], [-5.518, -0.01, 14.712], [0.013, 2.851, 14.709], [-2.724, 2.854, 14.746], [-5.488, 2.854, 14.758], [-6.883, 1.43, 12.791], [-1.376, 4.292, 12.791], [-4.13, 4.292, 12.791], [-6.883, -1.43, 12.791], [-1.376, 1.43, 12.791], [-4.13, 1.43, 12.791], [-5.506, 0.0, 10.837], [0.0, 2.861, 10.837], [-2.753, 2.861, 10.837], [-5.506, 2.861, 10.837], [0.0, 0.0, 10.837], [-2.753, 0.0, 10.837], [-4.13, -1.43, 8.89], [-6.883, -1.43, 8.89], [-1.376, 1.43, 8.89], [-4.13, 1.43, 8.89], [-6.883, 1.43, 8.89], [-1.376, 4.292, 8.89], [-2.753, 2.861, 7.0], [-5.506, 2.861, 7.0], [0.0, 0.0, 7.0], [-2.753, 0.0, 7.0], [-5.506, 0.0, 7.0], [0.0, 2.861, 7.0]]}, "structure_after_dft": {"cell_A": [[0.0, 5.722, 0.0], [-8.259, -2.861, 0.0], [0.0, 0.0, 27.446]], "symbols": ["Mo", "Se", "Se", "Mo", "Se", "Se", "Mo", "Se", "Se", "Mo", "Se", "Se", "Mo", "Se", "Se", "Pt", "Pt", "Pt", "Pt", "Pt", "Pt", "Pt", "Pt", "Pt", "Pt", "Pt", "Pt", "Pt", "Pt", "Pt", "Pt", "Pt", "Pt", "Pt", "Pt", "Pt", "Pt", "Pt", "Pt", "Pt", "Pt", "Pt", "Pt", "Pt", "Pt"], "positions_A": [[-6.881, 3.909, 18.769], [-6.882, 5.805, 20.427], [-6.881, 5.772, 17.044], [-3.575, 3.892, 18.771], [-3.578, 5.8, 20.426], [-3.546, 5.779, 17.09], [-5.232, 6.736, 18.762], [-5.233, 8.653, 20.418], [-5.245, 8.651, 17.125], [-0.272, 3.874, 18.763], [-0.271, 5.791, 20.418], [-0.257, 5.789, 17.126], [-1.928, 6.754, 18.771], [-1.926, 8.661, 20.427], [-1.957, 8.64, 17.089], [-0.014, -0.016, 14.734], [-2.776, -0.017, 14.713], [-5.517, -0.015, 14.668], [0.011, 2.844, 14.669], [-2.731, 2.841, 14.714], [-5.494, 2.844, 14.734], [-6.883, 1.43, 12.75], [-1.376, 4.292, 12.75], [-4.13, 4.292, 12.75], [-6.883, -1.43, 12.75], [-1.376, 1.43, 12.75], [-4.13, 1.43, 12.75], [-5.506, 0.0, 10.842], [0.0, 2.861, 10.842], [-2.753, 2.861, 10.842], [-5.506, 2.861, 10.842], [0.0, 0.0, 10.842], [-2.753, 0.0, 10.842], [-4.13, -1.43, 8.941], [-6.883, -1.43, 8.941], [-1.376, 1.43, 8.941], [-4.13, 1.43, 8.941], [-6.883, 1.43, 8.941], [-1.376, 4.292, 8.941], [-2.753, 2.861, 7.065], [-5.506, 2.861, 7.065], [0.0, 0.0, 7.065], [-2.753, 0.0, 7.065], [-5.506, 0.0, 7.065], [0.0, 2.861, 7.065]]}}, {"contact_thickness": "6 planes", "contact_strains": [0.0309, -0.008], "area_A2": 47.26, "weight": 0.5, "values": {"electron_barrier_eV": 0.983, "hole_barrier_eV": 0.822, "work_function_of_slab_underside_eV": 5.794, "vacuum_level_change_on_adding_sheet_eV": -1.061, "rigid_work_of_separation_J_per_m2": 1.493, "spacing_between_outer_planes_A": 2.378}, "largest_force_eV_per_A": 0.035, "structure_from_learned_potential": {"cell_A": [[0.0, 5.722, 0.0], [-8.259, -2.861, 0.0], [0.0, 0.0, 29.407]], "symbols": ["Mo", "Se", "Se", "Mo", "Se", "Se", "Mo", "Se", "Se", "Mo", "Se", "Se", "Mo", "Se", "Se", "Pt", "Pt", "Pt", "Pt", "Pt", "Pt", "Pt", "Pt", "Pt", "Pt", "Pt", "Pt", "Pt", "Pt", "Pt", "Pt", "Pt", "Pt", "Pt", "Pt", "Pt", "Pt", "Pt", "Pt", "Pt", "Pt", "Pt", "Pt", "Pt", "Pt", "Pt", "Pt", "Pt", "Pt", "Pt", "Pt"], "positions_A": [[-6.886, 3.895, 20.742], [-6.886, 5.791, 22.406], [-6.885, 5.756, 19.027], [-3.586, 3.879, 20.75], [-3.583, 5.788, 22.406], [-3.557, 5.77, 19.088], [-5.239, 6.726, 20.741], [-5.24, 8.64, 22.402], [-5.246, 8.639, 19.123], [-0.274, 3.865, 20.741], [-0.273, 5.779, 22.401], [-0.266, 5.778, 19.123], [-1.928, 6.74, 20.75], [-1.929, 8.649, 22.406], [-1.956, 8.631, 19.089], [-0.015, -0.008, 16.719], [-2.78, -0.007, 16.707], [-5.518, -0.011, 16.672], [0.013, 2.85, 16.67], [-2.724, 2.854, 16.707], [-5.488, 2.854, 16.718], [-6.883, 1.43, 14.754], [-1.376, 4.292, 14.754], [-4.13, 4.292, 14.754], [-6.883, -1.43, 14.754], [-1.376, 1.43, 14.754], [-4.13, 1.43, 14.754], [-5.506, 0.0, 12.794], [0.0, 2.861, 12.794], [-2.753, 2.861, 12.794], [-5.506, 2.861, 12.794], [0.0, 0.0, 12.794], [-2.753, 0.0, 12.794], [-4.13, -1.43, 10.839], [-6.883, -1.43, 10.839], [-1.376, 1.43, 10.839], [-4.13, 1.43, 10.839], [-6.883, 1.43, 10.839], [-1.376, 4.292, 10.839], [-2.753, 2.861, 8.891], [-5.506, 2.861, 8.891], [0.0, 0.0, 8.891], [-2.753, 0.0, 8.891], [-5.506, 0.0, 8.891], [0.0, 2.861, 8.891], [-1.376, 1.43, 7.0], [-4.13, 1.43, 7.0], [-6.883, 1.43, 7.0], [-1.376, 4.292, 7.0], [-4.13, -1.43, 7.0], [-6.883, -1.43, 7.0]]}, "structure_after_dft": {"cell_A": [[0.0, 5.722, 0.0], [-8.259, -2.861, 0.0], [0.0, 0.0, 29.407]], "symbols": ["Mo", "Se", "Se", "Mo", "Se", "Se", "Mo", "Se", "Se", "Mo", "Se", "Se", "Mo", "Se", "Se", "Pt", "Pt", "Pt", "Pt", "Pt", "Pt", "Pt", "Pt", "Pt", "Pt", "Pt", "Pt", "Pt", "Pt", "Pt", "Pt", "Pt", "Pt", "Pt", "Pt", "Pt", "Pt", "Pt", "Pt", "Pt", "Pt", "Pt", "Pt", "Pt", "Pt", "Pt", "Pt", "Pt", "Pt", "Pt", "Pt"], "positions_A": [[-6.882, 3.914, 20.711], [-6.881, 5.81, 22.367], [-6.881, 5.775, 18.981], [-3.576, 3.897, 20.714], [-3.578, 5.806, 22.368], [-3.545, 5.784, 19.033], [-5.232, 6.74, 20.703], [-5.234, 8.657, 22.359], [-5.245, 8.656, 19.069], [-0.272, 3.878, 20.704], [-0.27, 5.796, 22.359], [-0.258, 5.795, 19.069], [-1.928, 6.758, 20.713], [-1.925, 8.666, 22.368], [-1.959, 8.645, 19.033], [-0.013, -0.02, 16.683], [-2.776, -0.022, 16.666], [-5.518, -0.019, 16.627], [0.012, 2.84, 16.626], [-2.73, 2.834, 16.666], [-5.493, 2.839, 16.684], [-6.883, 1.43, 14.7], [-1.376, 4.292, 14.7], [-4.13, 4.292, 14.7], [-6.883, -1.43, 14.7], [-1.376, 1.43, 14.7], [-4.13, 1.43, 14.7], [-5.506, 0.0, 12.78], [0.0, 2.861, 12.78], [-2.753, 2.861, 12.78], [-5.506, 2.861, 12.78], [0.0, 0.0, 12.78], [-2.753, 0.0, 12.78], [-4.13, -1.43, 10.873], [-6.883, -1.43, 10.873], [-1.376, 1.43, 10.873], [-4.13, 1.43, 10.873], [-6.883, 1.43, 10.873], [-1.376, 4.292, 10.873], [-2.753, 2.861, 8.968], [-5.506, 2.861, 8.968], [0.0, 0.0, 8.968], [-2.753, 0.0, 8.968], [-5.506, 0.0, 8.968], [0.0, 2.861, 8.968], [-1.376, 1.43, 7.088], [-4.13, 1.43, 7.088], [-6.883, 1.43, 7.088], [-1.376, 4.292, 7.088], [-4.13, -1.43, 7.088], [-6.883, -1.43, 7.088]]}}], "notes_on_the_results": {"notes": ["the sheet is chemically bound, by over 1 J/m², so mixed states may lie in its gap, and the barriers only say where the free sheet's edges would lie"]}, "run_times": ["starting structure from the learned potential PET-MAD, 2 runs (45 to 51 atoms): 27 to 33 s each on 16 vCPUs (AMD EPYC).", "r²SCAN+rVV10 relaxation in our DFT code, 2 runs (45 to 51 atoms): 113 to 128 s each on 16 vCPUs (AMD EPYC).", "r²SCAN+rVV10 single point in our DFT code, 2 runs (45 to 51 atoms): 126 to 156 s each on 16 vCPUs (AMD EPYC).", "r²SCAN+rVV10 single points on the whole and its two parts in our DFT code, 2 runs (45 to 51 atoms): 95 to 123 s each on 16 vCPUs (AMD EPYC)."]}